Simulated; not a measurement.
{"formula": "MgRuIr6", "space_group": "P4/mmm", "property": "Mössbauer parameters", "of": {"nucleus": "99Ru"}, "method": {"name": "r²SCAN", "program": "dft", "known_error": "In our tests its isomer shifts missed 11 measured ones by 0.06 mm/s on average, of a range of 1.9."}, "notes": ["The parameters are for atoms at rest. Velocities are for the γ ray of 89.4 keV. The coupling is eQVzz, for the excited level's tabulated quadrupole moment Q of +231 mb (Stone, IAEA, INDC(NDS)-0833, 2021).", "The isomer shift is against Ru metal, from the density at the nucleus by a straight line that is fitted to the measured shifts of 11 sites. Four of those are complex ions, which we calculated in salts of our own choice. We haven't compared this nucleus's calculated couplings with measured ones.", "Spin–orbit coupling is left out, which can move the gradients at and beside Ir. In our tests it moved some heavy elements' by next to nothing, and Bi's in Bi₂Se₃ by over half."], "values": {"sites": {"Ru": {"isomer_shift_mm_per_s": -0.16, "quadrupole_coupling_mm_per_s": -0.05, "Vzz_1e21_V_per_m2": -0.67, "asymmetry": 0, "Vzz_axis": "along c"}}}, "structure": {"cell": {"a": 3.838, "c": 7.729}, "sites": [["Mg", "1a", 0, 0, 0], ["Ru", "1b", 0, 0, 0.5], ["Ir", "1c", 0.5, 0.5, 0], ["Ir", "1d", 0.5, 0.5, 0.5], ["Ir", "4i", 0, 0.5, 0.2575]], "relaxed_in": "r²SCAN", "starting_structure": "a calculated one from the Alexandria database"}, "ground_state": {"method": "r²SCAN", "program": "dft", "energy_above_hull_meV_per_atom": 27, "magnetic_order": "none"}, "notes_on_the_results": {"notes": ["By Löwdin's projections, Ru's d orbitals hold 7.19 electrons, and dxy + dx²−y² − (dxz + dyz)/2 − dz² is +0.01, with z along the axis of Vzz. These counts move charge from anions to cations, so they compare only between sites with like neighbours, and to about 0.03 electron. A positive imbalance makes Vzz more positive, but uneven p orbitals, which aren't counted, often outweigh it."]}, "run_times": {"this_property": ["r²SCAN single point with electric field gradients (8 atoms, 3,388 k-points): 18 s on 16 vCPUs (AMD EPYC).", "r²SCAN single point with electric field gradients (8 atoms, 1,620 k-points): 28 s on 4 vCPUs (AMD EPYC).", "r²SCAN single point (8 atoms, 810 k-points): 32 s on 4 vCPUs (AMD EPYC).", "Together these used 8.8 vCPU-minutes."]}}